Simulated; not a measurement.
{"formula": "Sr3Cu4Zn2", "space_group": "C2/m", "property": "optical response and colour of a metal", "method": {"name": "r²SCAN", "program": "dft", "known_error": "In our tests on 21 metals, its reflectance near 633 nm missed the measured one by 4 percentage points in the median, but by 19 to 28 in copper, TiN and AuAl₂, and in an earlier test by 38 in VN."}, "notes": ["The spectrum is that of independent particles, without local fields or spin–orbit coupling. The free electrons' damping isn't calculated, but taken as 0.1 eV. The transitions between bands are smeared by 0.1 eV, and their lifetimes, which would smooth peaks and dips, are left out.", "A reflectance is a flat surface's at normal incidence, and the colour is that of its mirror reflection in daylight. They and ε are means over polarisations. The film is free-standing and has that mean ε, and the sunlight is AM1.5G. The sphere is far smaller than the wavelength, and a value for a range is a mean over photon energy.", "r²SCAN puts the filled d bands of Cu too high, so any transitions from them begin too low, in a true metal by some tenths of an eV.", "The lowest plasmon is taken as the first energy at which ε₁ rises through zero with an ε₂ under 2, or under 5 if that zero is sharp. The strongest peak of energy loss can lie far higher."], "values": {"unscreened_plasma_energy_of_free_electrons_eV": 3.96, "least_unscreened_plasma_energy_over_polarisations_eV": 2.56, "polarisation_of_plasmon_and_onset": "in the direction in which the crystal conducts best", "lowest_plasmon_eV": 7.57, "interband_onset_eV": null, "reflectance_percent": {"450 nm": 57, "550 nm": 69, "633 nm": 70, "650 nm": 69}, "permittivity_at_633_nm": {"ε1": -11, "ε2": 10}, "interband_ε2": {"0.5 eV": 99, "0.75 eV": 52, "1 eV": 32, "1.25 eV": 22, "1.5 eV": 15, "2 eV": 9.2, "3 eV": 4.4, "5 eV": 3.8}, "plasmonic_quality_−ε1/ε2_at_633_nm": 1.1, "colour_CIELAB": {"L*": 86, "a*": -2, "b*": 10, "C*": 10}, "sunlight_absorbed_by_an_opaque_piece_percent": 31, "daylight_through_a_10_nm_film_percent": 44, "width_of_hyperbolic_range_eV": 0.0, "absorption_of_a_small_sphere_in_water_um2_per_um3": {"400 to 700 nm": 33, "700 to 1350 nm": 5.1}, "mean_interband_ε2_from_800_to_2500_nm": 39}, "structure": {"cell": {"a": 10.97, "b": 4.352, "c": 8.601, "beta": 103.75}, "sites": [["Sr", "2a", 0, 0, 0], ["Sr", "4i", 0.3794, 0, 0.6185], ["Cu", "4i", 0.0917, 0, 0.6469], ["Cu", "4i", 0.2521, 0, 0.9174], ["Zn", "4i", 0.3161, 0, 0.2154]], "relaxed_in": "r²SCAN", "starting_structure": "a calculated one from the Alexandria database"}, "ground_state": {"method": "r²SCAN", "program": "dft", "energy_above_hull_meV_per_atom": 25, "magnetic_order": "none"}, "notes_on_the_results": {"notes": ["The free electrons' plasma energy is 3.96 eV (4.8 along b, 4.2 at 30° from c and 2.6 at 17° from a). The plasmon is given for light polarised in the direction in which the crystal conducts best. With the transitions between bands, the lowest plasmon lies at 7.57 eV, where that polarisation's ε₁ rises through zero and ε₂, with the free electrons' part, is 1.7.", "For light polarised in the direction in which the crystal conducts best, the ε₂ of the transitions between bands is already over 1 at 0.3 eV, the lowest energy that is looked at, so no onset is given. A clear window, in which it stays under 1 just above the plasmon, is looked for only where the plasmon lies under 5 eV.", "At 633 nm, by axis, ε is −19 + 12i at 31° from c, −14 + 6.4i along b and −1.4 + 12i at 17° from a. Depending on the polarisation, the reflectance runs from 48 to 81%, a contrast of 33 points.", "The absorption of a small sphere of it in water has no strong, clear peak between 0.5 and 5 eV, but rises to 110 μm² per μm³ by 5 eV. The sphere's plasmon needs ε₁ near −3.5 and a small ε₂.", "From 3.01 eV to 4.75 eV, ε₁ is negative for one polarisation and positive for another, and that is the widest of several such stretches. But to count as hyperbolic it has to be larger in size than ε₂ in both, and no such range is 0.05 eV wide. Within that stretch it comes nearest at 3.68 eV, where ε is −3.3 + 3.6i at 40° from c and 1.9 + 5.4i at 26° from a."]}, "run_times": {"this_property": ["r²SCAN single point with independent-particle optics (9 atoms, 300 k-points, 139 bands, k·p interpolation between the k-points): 2.5 min on 4 vCPUs (AMD EPYC)."]}}